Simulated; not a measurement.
{"formula": "GaTe", "space_group": "C2/m", "property": "relaxed structure and ground state", "method": {"name": "revPBE", "program": "dft", "in_general": "The crystal is relaxed with density functional theory in a plane-wave PAW code, using revPBE, a GGA functional, with spin. DFT starts from a learned potential's guess (PET-MAD or PET-OMat) where that lies near the starting structure, and from the starting structure too where the guess goes far. A few collinear magnetic orders are tried wherever a moment survives, and the relaxation keeps the starting symmetry unless such an order lowers it. All this is at 0 K, for perfectly ordered crystals, without zero-point energy, spin–orbit coupling, a Hubbard U or long-range dispersion forces.", "caveats": ["Spin–orbit coupling, which is left out, may narrow this gap. In our tests on 257 tellurides, pooled over methods from PBE and r²SCAN to hybrids and G₀W₀, it took 0.2 eV off the gap in the median, and up to 0.6."]}, "caution": "Some of these results are doubtful; see the notes after them.", "values": {"volume_Å3_per_atom": 45.37, "density_g_per_cm3": 3.61, "formation_energy_eV_per_atom": -0.419, "band_gap_eV": 1.48, "least_direct_gap_eV": 1.48, "magnetic_order": "none"}, "structure": {"cell": {"a": 23.495, "b": 4.178, "c": 13.05, "beta": 121.79}, "sites": [["Ga", "4i", 0.0591, 0, 0.0878], ["Ga", "4i", 0.2772, 0, 0.6818], ["Ga", "4i", 0.3504, 0, 0.5979], ["Te", "4i", 0.0628, 0, 0.3017], ["Te", "4i", 0.3068, 0, 0.3603], ["Te", "4i", 0.3685, 0, 0.9216]], "relaxed_in": "revPBE", "starting_structure": "a measured one from the Crystallography Open Database", "before_relaxation": {"space_group": "C2/m", "cell": {"a": 17.404, "b": 4.077, "c": 10.458, "beta": 104.44}, "sites": [["Ga", "4i", 0.0632, 0, 0.0827], ["Ga", "4i", 0.2589, 0, 0.6994], ["Ga", "4i", 0.3626, 0, 0.5809], ["Te", "4i", 0.0403, 0, 0.3274], ["Te", "4i", 0.3417, 0, 0.3223], ["Te", "4i", 0.3434, 0, 0.9487]]}}, "measured": ["The calculation began from the structure of COD 2107252 (Julien-Pouzol et al., Acta Crystallographica B 35, 2848, 1979)."], "notes_on_the_results": {"notes": ["Relaxed GaTe: space group C2/m, 12 atoms in the primitive cell, 45.37 Å³ per atom, 3.61 g/cm³", "Neighbours: Ga1 has 1 Ga at 2.50 Å and 3 Te (2 at 2.74 and 1 at 2.75 Å) [GaTe₃, with angles of 100 and 111°]. Ga2 has 1 Ga at 2.48 Å and 3 Te (1 at 2.71 and 2 at 2.72 Å) [GaTe₃, with angles of 100 and 106°]. Ga3 has 1 Ga at 2.48 Å and 3 Te (1 at 2.71 and 2 at 2.73 Å) [GaTe₃, with angles of 100 and 107°]. Te1 has 3 Ga (2 at 2.73 and 1 at 2.75 Å). Te2 has 3 Ga (1 at 2.71 and 2 at 2.72 Å). Te3 has 3 Ga (1 at 2.71 and 2 at 2.74 Å).", "The strongest bonds, judged by their lengths, form layers, and the shortest contact between those is Te–Te at 6.60 Å.", "DFT ends in this structure both from the starting structure and from a learned potential's guess.", "Formation energy: −0.419 eV per atom, from α-Ga (space group Cmce) and trigonal Te (space group P3_121).", "Magnetism: no moments survive from a start with parallel spins.", "Band gap (revPBE): 1.48 eV, direct, at the zone-boundary point k = (1, 0, 0). Spin–orbit coupling, which is left out, may narrow this gap. In our tests on 257 tellurides, pooled over methods from PBE and r²SCAN to hybrids and G₀W₀, it took 0.2 eV off the gap in the median, and up to 0.6. Here k is in the reciprocal axes of the conventional cell."], "on_the_method": {"caveats": ["Its layers, chains or molecules are all but unbound in this functional, so its volume probably depends on where the relaxation stopped."]}}, "run_times": {"this_calculation": ["revPBE single point, 2 runs (12 atoms, 36 k-points, spin-polarised): 51 to 55 s each on 4 vCPUs (Intel Xeon).", "revPBE relaxation, 6 runs (12 atoms): from 29 s (15 k-points, 2 steps) to 11 min (36 k-points, 31 steps) on 4 vCPUs (Intel Xeon), summing to 17 min.", "revPBE relaxation (12 atoms, 81 k-points, 3 steps): 16 s on 16 vCPUs (Intel Xeon).", "revPBE single point with band energies (12 atoms, 24 k-points, bands at 65 k-points): 10 s on 16 vCPUs (Intel Xeon).", "revPBE single point with band energies (12 atoms, 24 k-points, bands at 10 k-points): 22 s on 4 vCPUs (Intel Xeon).", "Together these used 83 vCPU-minutes."]}}